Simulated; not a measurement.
{"formula": "Sr2PtTiO6", "space_group": "P2_1/c", "property": "lattice thermal conductivity", "of": {"temperature_K": 600}, "method": {"name": "the phonons' Boltzmann equation with three-phonon, four-phonon and isotope scattering, and wave-like tunnelling between branches, on forces from r²SCAN", "program": "The DFT code, phono3py 4.13 and FourPhonon 1.3, with our own scripts for the force constants", "known_error": "In our test of r²SCAN near 300 K on 7 crystals with such strongly damped phonons, it was typically a factor of 1.4 from the measured value, and mostly too low."}, "notes": ["The crystal is taken as perfectly ordered, and any mixing of its elements on one kind of site, as in a solid solution, would usually lower the conductivity, and greatly if their masses differ widely.", "The conductivity is a mean over directions, for the perfect lattice as it is at 0 K, whether or not that survives to this temperature.", "The force constants were fitted to the forces in 70 randomly displaced supercells, with Born charges found by perturbation theory with r²SCAN.", "The strongest bonds set the cubic forces' share, which says little of a loosely held atom.", "The carriers' medians are weighted by the heat that each mode carries, and that of the free path needn't be the product of the other two. These medians follow whichever modes still carry the heat, so more scattering can raise them.", "Branches are counted from the lowest at each wavevector.", "The phonons' mesh has 405 wavevectors, and a listed mode's share of the heat is that of all its equivalent wavevectors together. The modes nearest Γ also stand for the longer waves that the mesh misses, so their shares, and those of the lowest frequencies, depend on the mesh. The four-phonon rates are sampled at random, so the lifetime and share of a mode that is scattered mostly that way can be far off.", "Tunnelling between branches is in the conductivity, and is left out of the shares of the heat and of the medians.", "An element's sites are numbered in the order in which the structure lists them.", "Wavevectors q are in the reciprocal axes of the conventional cell.", "The values leave out spin–orbit coupling.", "The remaining notes are on the crystal's structure and ground state.", "In our tests on compounds of Rh, Ir, Pd, Pt or Au with oxygen or a halogen, the gap in r²SCAN was typically 30 to 50% narrower than HSE06's, which may itself be too wide.", "With spin–orbit coupling a gap in r²SCAN is usually too narrow, so it needn't be nearer the real one than the gap without."], "caution": "Some of these results are doubtful; see the notes after them.", "values": {"conductivity_W_per_m_K": 2.2, "conductivity_by_axis_W_per_m_K": {"a": 2.3, "b": 2.3, "c": 2.0}, "principal_conductivities_W_per_m_K": [1.9, 2.3, 2.3], "isotopically_pure_conductivity_W_per_m_K": 2.2, "conductivity_in_100_nm_grains_W_per_m_K": 2.0, "conductivity_by_axis_within_one_100_nm_grain_W_per_m_K": {"a": 2.1, "b": 2.1, "c": 1.9}, "frequency_below_which_heat_is_carried_in_100_nm_grains_cm-1": {"50%": 84, "90%": 321}, "percent_of_heat_by_the_lowest_three_branches_in_100_nm_grains": 54, "lattice_thermal_diffusivity_mm2_per_s": 0.68, "isochoric_heat_capacity_MJ_per_m3_K": 3.21, "heat_carriers": {"median_free_path_nm": 4.9, "median_speed_km_per_s": 2.9, "median_lifetime_ps": 1.8, "percent_of_heat_capacity_that_carries_half_the_heat": 1.3}, "frequency_below_which_heat_is_carried_cm-1": {"50%": 76, "90%": 301}, "percent_of_heat_by_frequency_cm-1": {"0 to 50": 27, "50 to 100": 36, "100 to 150": 8, "150 to 200": 11, "200 to 250": 4, "250 to 300": 3, "300 to 350": 3, "350 to 400": 1, "400 to 450": 1, "over 450": 5}, "percent_of_heat_by_branch": {"1": 18, "2": 26, "3": 15, "4": 3, "5": 1, "6": 1, "7 to 60": 36}, "modes_that_carry_the_most_heat": [{"branch": 3, "at": "q = (0, 1/9, 0)", "equivalent_wavevectors": 2, "frequency_cm-1": 44, "speed_km_per_s": 6.4, "lifetime_ps": 8.2, "percent_of_heat": 3.4}, {"branch": 3, "at": "q = (1/9, 0, 0)", "equivalent_wavevectors": 2, "frequency_cm-1": 54, "speed_km_per_s": 6.4, "lifetime_ps": 6.4, "percent_of_heat": 3.1}, {"branch": 3, "at": "q = (1/9, 0, −1/5)", "equivalent_wavevectors": 2, "frequency_cm-1": 50, "speed_km_per_s": 6.4, "lifetime_ps": 6.6, "percent_of_heat": 3.0}, {"branch": 2, "at": "q = (0, 0, 1/5)", "equivalent_wavevectors": 2, "frequency_cm-1": 30, "speed_km_per_s": 3.6, "lifetime_ps": 17, "percent_of_heat": 2.6}, {"branch": 2, "at": "q = (0, 1/9, 0)", "equivalent_wavevectors": 2, "frequency_cm-1": 23, "speed_km_per_s": 3.4, "lifetime_ps": 19, "percent_of_heat": 2.2}, {"branch": 1, "at": "q = (1/9, 1/9, 0)", "equivalent_wavevectors": 4, "frequency_cm-1": 36, "speed_km_per_s": 3.4, "lifetime_ps": 8.9, "percent_of_heat": 1.9}, {"branch": 2, "at": "q = (1/9, 1/9, 0)", "equivalent_wavevectors": 4, "frequency_cm-1": 36, "speed_km_per_s": 3.3, "lifetime_ps": 6.3, "percent_of_heat": 1.4}, {"branch": 2, "at": "q = (1/9, 0, 0)", "equivalent_wavevectors": 2, "frequency_cm-1": 29, "speed_km_per_s": 3.5, "lifetime_ps": 8.1, "percent_of_heat": 1.2}], "heat_capacity_weighted_anharmonic_linewidth_percent_of_frequency": 6.6, "cubic_forces_at_classical_thermal_displacements_percent_of_harmonic": 21, "four_phonon_percent_of_heat_carrying_phonons_scattering": 20, "tunnelling_percent_of_conductivity": 37}, "structure": {"cell": {"a": 5.576, "b": 5.534, "c": 9.616, "beta": 125.42}, "sites": [["Sr", "4e", 0.2515, 0.0105, 0.7497], ["Pt", "2a", 0, 0, 0], ["Ti", "2d", 0.5, 0, 0.5], ["O", "4e", 0.2074, 0.0019, 0.2536], ["O", "4e", 0.2614, 0.7305, 0.024], ["O", "4e", 0.2941, 0.2365, 0.0241]], "relaxed_in": "r²SCAN", "starting_structure": "a guess, made by putting other elements into another crystal's structure, and relaxing or resizing it with learned potentials"}, "ground_state": {"method": "r²SCAN", "program": "dft", "energy_above_hull_meV_per_atom": 0, "magnetic_order": "none"}, "notes_on_the_results": {"notes": ["The direction of the lowest principal value lies 11° from the normal to a and b.", "The conductivity would be 18% higher without four-phonon scattering, and 1% lower in the relaxation-time approximation.", "Our own correction for the longest sound waves, which phono3py's mesh samples poorly, gives 7% of the conductivity.", "The grains' walls are taken to scatter every phonon. The conductivity in grains includes 0.80 W/(m K) of tunnelling, which was calculated again with the walls' scattering added to the modes' widths. The values by axis within one grain include tunnelling.", "Tunnelling isn't calculated again for the mean values without four-phonon scattering and with one isotope of each element, but is held at 0.80 W/(m K).", "By the fitted force constants, the lowest optical mode at Γ is 64 cm⁻¹, with 53% of its kinetic energy on O (26% on O3 and 26% on O2) and 47% on Sr; and the lowest mode of the waves that double the cell, at q = (0, 0, 1/2), is 47 cm⁻¹, moving the atoms mostly along b, with 45% of its kinetic energy on Sr, 39% on O (19% on O3 and 19% on O2) and 11% on Pt. A mode can be low because its atoms are heavy, so these shares needn't show which atom is held most loosely.", "At 600 K its phonons are strongly damped. Heat then also shifts their frequencies, which is left out, and can change the value by a third or more.", "A separate calculation of its harmonic spectrum, by frozen waves, found no imaginary mode at its own wavevectors."]}, "run_times": {"this_property": ["Drawing of randomly displaced supercells: 2 s on 4 vCPUs (AMD EPYC).", "r²SCAN single point, 74 runs: from 8 s (60 atoms, 12 k-points) to 63 s (100 atoms, 2×2×2 k-mesh) on 16 vCPUs, summing to 29 min.", "r²SCAN DFPT permittivity and Born charges with their ground state (20 atoms, 96 k-points, further k-points of its own for the field's response): 61 s on 16 vCPUs (AMD EPYC).", "phono3py and FourPhonon, phonon Boltzmann transport with three-phonon scattering and randomly sampled four-phonon processes, after a fit of force constants to given forces (20 atoms, 405 three-phonon q-points): 6.2 min on 16 vCPUs (AMD EPYC).", "Together these used 9.8 vCPU-hours."]}}